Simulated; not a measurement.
{"formula": "Li3SmDy2S6", "space_group": "C2/m", "property": "refractive index and optical absorption", "method": {"name": "r²SCAN by independent particles, moved to HSE06's gap, without excitons, local fields, phonons or spin–orbit coupling", "program": "our DFT code", "known_error": "We have no test with 4f electrons held in the core, and in our tests on 54 other crystals with direct gaps over 1.2 eV, it missed the refractive index measured below the gap by 3% on average."}, "notes": ["The 4f electrons of Sm and Dy are held in the core, so every transition from or to them is missing, and the real crystal can absorb light below these onsets.", "The onsets share the error of HSE06's gap. In our tests on six semiconductors with 4f electrons in the core, HSE06's gap was narrower than the measured one, mostly an edge of absorption, by 0.35 eV on average and by up to 0.6.", "Coordinates of k are in the reciprocal axes of the conventional cell.", "The remaining notes are on the crystal's structure and ground state.", "Sm and Dy are calculated as trivalent, with their 4f electrons held in the core, so those moments and levels are left out. Their PAW files are pslibrary's, regenerated with an added f projector that was set by agreement with VASP.", "Sm's empty 4f level may really lie below the conduction band, and narrow the gap.", "The gap in r²SCAN is usually too narrow, unless a real 4f level lies inside it."], "structure": {"cell": {"a": 6.816, "b": 11.808, "c": 6.585, "beta": 110.15}, "sites": [["Li", "2a", 0, 0, 0], ["Li", "4g", 0, 0.3303, 0], ["Sm", "2d", 0, 0.5, 0.5], ["Dy", "4h", 0, 0.1665, 0.5], ["S", "4i", 0.2445, 0, 0.7514], ["S", "8j", 0.2471, 0.1696, 0.2496]], "relaxed_in": "r²SCAN", "starting_structure": "a calculated one from the Alexandria database"}, "values": {"refractive_index_at_long_wavelengths": 2.33, "electronic_permittivity": 5.44, "refractive_index_at_589_nm": 2.45, "refractive_index_at_589_nm_by_polarisation": {"perpendicular to the ab plane": 2.37, "along a": 2.49, "along b": 2.49}, "birefringence_at_long_wavelengths": 0.099, "birefringence_at_589_nm": 0.12, "abbe_number": 14, "onset_of_direct_absorption_at_1_per_μm_eV": 3.76, "onset_above_band_gap_eV": 0.98, "onset_of_direct_absorption_at_10_per_μm_eV": 3.83, "direct_absorption_at_589_nm_per_μm": 0, "efficiency_of_an_ideal_solar_cell_0.5_μm_thick_by_direct_absorption_percent": 0.3}, "ground_state": {"method": "r²SCAN", "program": "our DFT code", "energy_above_hull_meV_per_atom": 1, "magnetic_order_without_4f_moments": "none"}, "notes_on_the_results": {"notes": ["Every transition is moved up by 0.55 eV, which makes the least direct gap 3.29 eV, as in HSE06. The band gap in HSE06 is 2.79 eV, and without phonons nothing is absorbed between the two.", "The transition across r²SCAN's least direct gap, at the zone-boundary point k = (0.5, 0.5, −0.5), is forbidden or nearly so: its Kane energy 2|p|²/m is under 0.01 eV. The first transition at that point whose mean Kane energy is 1 eV or more lies 0.51 eV higher.", "Direct absorption that is under 1 per μm, but can still matter in a thick piece, begins at the least direct gap of 3.29 eV.", "The polarisations' onsets lie close together: their spread, from where one reaches 1 per μm to where all do, is 0.02 eV.", "Up to 10 eV, the mean ε₂, smoothed by 0.1 eV, has peaks of 9.2 at 4.5 eV and 10 at 7.0 eV.", "Sunlight (AM1.5G) offers 3.2 mA/cm² above the band gap of 2.79 eV, of which a film 500 nm thick on a mirror, with no reflection at its front, absorbs 0.1 by direct transitions. With only the radiative loss of a perfect absorber with that gap, a film's efficiency would be 0.3%. With so indirect a gap a real film also absorbs with a phonon's help, as silicon does, and could be far more efficient."]}, "run_times": {"this_property": ["Our DFT code, HSE06 single point with band energies (12 atoms, 36 k-points, bands at 4 k-points): 3.9 min on 16 vCPUs (Intel Xeon).", "Our DFT code, r²SCAN single point with independent-particle optics (12 atoms, 80 k-points, 102 bands, k·p interpolation between the k-points): 1.9 min on 4 vCPUs (Intel Xeon).", "Our DFT code, r²SCAN single point with independent-particle optics (12 atoms, 80 k-points, 1 k-point for the optics, 38 empty bands): 25 s on 4 vCPUs (Intel Xeon).", "Together these used 72 vCPU-minutes."]}}